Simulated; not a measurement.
{"formula": "Ti3TaN", "space_group": "Pm-3m", "property": "surface energy and work function", "of": {"face": "(1 0 0)", "terminations": ["TiTa, with Ti2N at 2.08 Å beneath it as cut", "Ti2N, with TiTa at 2.08 Å beneath it as cut"]}, "method": {"name": "r²SCAN on a slab", "program": "dft", "known_error": "In our r²SCAN tests, work functions were 0.2 eV too low on average and up to 0.7 (37 faces of 16 crystals), and five elements' mean surface energies within 21% of measurement; compounds' are untested."}, "notes": ["The surface stress is rough: in our test on one face of a metal, it went from 0.8 to 1.9 N/m with the mesh and the thickness.", "The cut breaks 23.1 Ti–Ta (2.94 Å), 23.1 Ti–Ti (2.94 Å) and 5.8 Ti–N (2.08 Å) bonds per nm², for the two new faces together.", "The slab's two sides differ, so its energy and stress are their means, and any pair of numbers is in the order of the terminations.", "The slab is bare and stoichiometric. A learned potential (PET-OMat) chose its cut and starting positions, from which r²SCAN relaxed it, with its middle held. A reconstruction may have been missed, and no other thickness was tried.", "The values leave out spin–orbit coupling."], "structure": {"cell": {"a": 4.164}, "sites": [["Ti", "3c", 0, 0.5, 0.5], ["Ta", "1a", 0, 0, 0], ["N", "1b", 0.5, 0.5, 0.5]], "relaxed_in": "r²SCAN", "starting_structure": "a calculated one from the Open Quantum Materials Database", "slab": {"atoms": 20, "thickness_A": 16.7, "surface_cell": {"a": 4.16, "b": 4.16, "gamma": 90.0}}}, "values": {"mean_surface_energy_J_per_m2": 2.04, "work_function_eV": [4.34, 3.54], "mean_tensile_surface_stress_averaged_over_directions_N_per_m": 3.4, "outer_atoms_move_out_from_slab_middle_A": [{"Ti": -0.12, "Ta": -0.09}, {"Ti": -0.12, "N": 0.18}]}, "ground_state": {"method": "r²SCAN", "program": "dft", "energy_above_hull_meV_per_atom": 77, "magnetic_order": "none"}, "run_times": {"this_property": ["The learned potential PET-OMat, first guess at the structure, which DFT may not use (5 atoms): 12 s on 4 vCPUs (AMD EPYC).", "The learned potential PET-OMat, screening and relaxations of candidate slabs, 3 runs (at most 112 atoms): from 23 s (1 face) to 1.7 min (7 faces) on 16 vCPUs (Intel Xeon), summing to 2.6 min.", "r²SCAN relaxation in a fixed cell (20 atoms, 81 k-points, cell with vacuum, 5 steps): 1.7 min on 4 vCPUs (Intel Xeon Platinum 8259CL).", "r²SCAN relaxation in a fixed cell, 4 runs (cell with vacuum): from 34 s (30 atoms, 49 k-points, 6 steps) to 1.9 min (60 atoms, 28 k-points, 9 steps) on 16 vCPUs, summing to 4.7 min.", "r²SCAN single point, 4 runs: from 25 s (5 atoms, 2,704 k-points) to 63 s (20 atoms, 169 k-points, cell with vacuum) on 4 vCPUs, summing to 2.7 min.", "r²SCAN single point, 5 runs: from 24 s (30 atoms, 100 k-points, cell with vacuum) to 83 s (60 atoms, 60 k-points, cell with vacuum) on 16 vCPUs (AMD EPYC), summing to 4.1 min.", "Together these used 3.3 vCPU-hours.", "These runs were for 5 cuts of its faces together."]}}